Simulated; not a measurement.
{"film": "fluorosilicate glass (SiOF) with 7% F", "gas": "Ne", "method": "Plane-wave PAW DFT in VASP 6.6.1, at Γ, in fixed periodic cells with one neutral molecule or atom of the gas. The learned potential PET-MAD-S 1.6, with D3, proposed the sites and paths, and chose the optimiser's steps. Any structure here was then relaxed on r²SCAN+rVV10's own forces, with a cutoff of 400 eV and VASP's standard PAW datasets for most non-metals. Those settings also gave the vibrations, and leave multiple bonds such as N₂'s about 1% too long. Energies are single points at those structures, with more accurate datasets and a cutoff of 600 eV, in r²SCAN+rVV10, rev-vdW-DF2, PBE0-D3(BJ) and r²SCAN. The last lacks long-range dispersion, and any of them may prefer another site or path than the first's. Spin is assumed to be absent. Energies have no zero-point or thermal term, unless they say so.", "cells": "The film is modelled by 5 periodic cells, with no surface, which were chosen from 12 for a low energy and a wide gap. Each was built from chosen groups, with no dangling bond, by Wooten, Winer and Weaire's bond switching on our own rough springs, at a chosen 2.1 g/cm³, so its chemistry is assumed, and a deposited film has more defects. The learned potential PET-MAD-S 1.6 then relaxed each, with or without a brief anneal, and kept whichever of 50 or more local disturbances lowered it, and r²SCAN+rVV10 relaxed it to zero stress. This case tried 5 of them, with their atoms relaxed again in VASP.", "check_against_measurements": "This case has no verdict of its own. r²SCAN+rVV10's medians, with zero-point energy, were compared with measurements by marks that were set beforehand. Plain, melt-quenched amorphous SiO₂ passes, against silica glass. For He, Ne, H₂, O₂, Ar and N₂ the barriers to diffusion are off by 0.11 eV (14%) on average, and the permeabilities, at 200 to 1,000 °C, by a factor of 5. With Kr too, the permeabilities' activation energies are off by 0.16 eV (19%). Ar's barriers are too high, and O₂'s and N₂'s too low. SiO₂ of ordinary density that was built by bond switching is too open: its permeabilities are about 30 times too high, and their activation energies just miss their mark of 25%. A looser set of four barriers to diffusion, whose real films may differ from these cells, is off by 44%, and misses its mark of 35%. He's in amorphous ZrSiO₄ is within 1%, and water's is too low by under 10% in SiO₂ and by about a quarter in porous SiCOH, but H₂'s in hydrogenated carbon is six times too high. Against membranes that probably have pores or defects, with no mark, the activation energies of He and H₂ in SiC:H are six to eight times too high, and in the most methylated SiCOH, He's is about 20% too high and CO₂'s a third of the measured one. So a deposited film may pass a gas far more easily than these cells do.", "known_errors": "These are of the barrier to permeation in r²SCAN+rVV10, with percentages of the values' mean size. A case's cells scatter by 0.42 eV (37%) on average, as a standard deviation, so a median of five is itself rough. In cells of 22 films, nearly all of light elements, eight k-points or single points in a second code (our DFT code) each moved it by under 0.01 eV (under 1%) on average. Relaxing at the final settings moved it by 0.02 eV (1%), mostly through one cell that fell by a fifth. In the learned potential, eight copies of the cell with one molecule lowered it by 0.04 eV (3%) on average, and by up to 0.12 eV, in the 20 that converged. A harder search from another seed gave the same value, to 0.03 eV, in 24 of 28 cells, a lower one in two, a higher one in one, and no path in one. ", "film_alone": {"atoms_in_a_cell": {"Si": 36, "F": 8, "O": 68}, "density_g_per_cm3": 2.19, "median_gap_at_Γ_eV": {"r²SCAN+rVV10": 6.45, "rev-vdW-DF2": 5.65, "PBE0-D3(BJ)": 8.45, "r²SCAN": 6.57}}, "definitions": "A cell's path is the lowest that was found on which the gas can go on without end, in any one direction, through the periodic film. A window is a narrow place between two voids, and a top is a maximum of the energy along a path. The barrier to permeation is the highest top's energy minus the free gas's, and is negative where the whole path lies below that. The barrier to diffusion is that top's energy minus the cell's lowest site's, for a gas that has come to equilibrium among the sites. The gas has to stay whole, with no new covalent bond, though it may bind to a metal's ion, and H₂O, NH₃, HF and H₂ to any cation. Nothing here includes pinholes, cracks, grain boundaries, pores wider than a cell or transport after a reaction, any of which can carry far more in a real film. The potential searched the windows, dropping any hop in which the gas reacts, and it alone shows that a path joins up. DFT converged those of its tops that could be the highest, and their rivals, and then relaxed to both sides of the highest. A ring is a loop of the film's bonds at that top. The gas is followed in straight lines from the top to the minima on both sides, and may cross the smallest ring well before or after the top, which counts only if that ring is still whole. A larger ring is also named if one was found around the gas at the top. A top's lowest vibration is taken for the one along the path, and is left out. The gas's vibrations are harmonic, with the film held. One whose force constant is negative or under 0.05 eV/Å² is listed as soft, and is raised to that wherever it's used. The film's strain energy is that of its atoms as they stand, with the gas taken away, minus the relaxed film's. Two of the film's atoms count as bonded up to 0.33 Å beyond their covalent radii's sum, but not a metal to a metal, Si or Ge, nor two cations that only share an edge. A bond is listed as broken or made only if their distance also changes by more than 0.5 Å.", "cells_with_a_value": 5, "median_barrier_to_permeation_eV": {"r²SCAN+rVV10": 0.16, "rev-vdW-DF2": 0.27, "PBE0-D3(BJ)": 0.3, "r²SCAN": 0.26}, "methods_with_dispersion_agree_on_that": {"on_the_sign": true, "spread_eV": 0.14, "as_a_percent_of_r²SCAN+rVV10's": 87}, "median_barrier_to_diffusion_eV": {"r²SCAN+rVV10": 0.31, "rev-vdW-DF2": 0.37, "PBE0-D3(BJ)": 0.38, "r²SCAN": 0.33}, "r²SCAN+rVV10's_medians_with_the_gas's_zero-point_energy_eV": {"permeation": 0.18, "diffusion": 0.32}, "rough_permeability": {"about": "By transition-state theory at each cell's highest top alone: (kT/h) × (q_top/q_gas) × exp(−E/kT) × L²/(3V) ÷ RT. E is the barrier to permeation with no zero-point energy, L the path's repeat and V the cell's volume. q_top is the partition function of the gas's vibrations there, less the lowest, and q_gas the free ideal gas's in a unit volume, both from the bottoms of their wells. Every method takes r²SCAN+rVV10's vibrations. For a dilute gas, the flux through a film is this times the difference in pressure, divided by the thickness. It leaves out other paths and tops, tunnelling, the film's own motion and any change in the film on heating. It's therefore uncertain by a power of ten at best, and by many where the barrier is high, the film is cold or the cells differ.", "median_log10_of_mol_per_m_s_Pa": {"25 °C": {"r²SCAN+rVV10": -16.6, "rev-vdW-DF2": -18.5, "PBE0-D3(BJ)": -19.0, "r²SCAN": -18.4}, "200 °C": {"r²SCAN+rVV10": -15.5, "rev-vdW-DF2": -16.7, "PBE0-D3(BJ)": -17.0, "r²SCAN": -16.6}, "400 °C": {"r²SCAN+rVV10": -14.9, "rev-vdW-DF2": -15.7, "PBE0-D3(BJ)": -15.9, "r²SCAN": -15.7}, "900 °C": {"r²SCAN+rVV10": -14.2, "rev-vdW-DF2": -14.7, "PBE0-D3(BJ)": -14.9, "r²SCAN": -14.7}}, "r²SCAN+rVV10's_in_each_cell": {"25 °C": [-17.2, -16.6, -19.6, -14.5, -12.9], "200 °C": [-15.9, -15.5, -17.4, -14.1, -13.0], "400 °C": [-15.2, -14.9, -16.3, -13.9, -13.0], "900 °C": [-14.5, -14.2, -15.1, -13.6, -13.0]}}, "by_cell": {"cell 1": {"search": "The potential tried 71 windows and relaxed 16 hops among 18 sites, in 7,811 force calls. The path repeats after 11.6 Å. DFT was run at 1 of its 3 tops, and at 0 of rival paths.", "highest_top": {"energy_above_the_free_gas_eV": {"r²SCAN+rVV10": 0.19, "rev-vdW-DF2": 0.3, "PBE0-D3(BJ)": 0.33, "r²SCAN": 0.29}, "r²SCAN+rVV10": {"it_is": "a converged saddle", "zero-point_energy_above_the_free_gas's_eV": 0.02, "gas's_wavenumbers_per_cm": [130, 230], "nearest_contacts_Å": "Ne···O 2.49, Ne···O 2.61, Ne···O 2.67, Ne···O 2.78, Ne···Si 2.88, Ne···O 2.90", "gas's_Bader_charge": -0.02, "from_its_centre_to_the_untouched_film's_nearest_atom_Å": 2.04, "film's_largest_move_Å": "F 0.46", "film's_strain_energy_eV": 0.15, "film's_bonds_changed": "none", "film's_atoms_within_4_Å_of_that_centre": "O -0.24 1.08 2.23; O 0.06 -0.66 -2.52; O 1.53 -2.06 -0.74; O -1.61 1.34 -1.83; Si 0.40 -2.12 -1.91; O 1.05 -1.21 2.42; O -1.38 2.66 0.40; Si -0.09 -0.28 3.08; O -0.96 -2.68 -1.31; Si -1.23 0.22 -2.91; Si -1.09 2.41 1.96; Si -2.33 2.43 -0.89; O -1.49 -1.09 3.05; O -1.71 -2.97 1.21; F 2.67 0.97 -2.72; Si -2.52 -2.07 2.29"}}, "barrier_to_diffusion_eV": {"r²SCAN+rVV10": 0.35, "rev-vdW-DF2": 0.39, "PBE0-D3(BJ)": 0.39, "r²SCAN": 0.35}, "the_step_across_that_top_in_r²SCAN+rVV10": {"gas's_move_Å": 5.3, "film's_largest_move_Å": 0.2, "smallest_ring_found_that_the_gas_passes_through": "Si₇O₇", "top_above_the_minima_on_its_two_sides,_at_the_relaxations'_settings_eV": [0.23, 0.34]}}, "cell 2": {"search": "The potential tried 71 windows and relaxed 7 hops among 20 sites, in 5,708 force calls. The path repeats after 11.8 Å. DFT was run at 1 of its 5 tops, and at 0 of rival paths.", "highest_top": {"energy_above_the_free_gas_eV": {"r²SCAN+rVV10": 0.16, "rev-vdW-DF2": 0.27, "PBE0-D3(BJ)": 0.3, "r²SCAN": 0.26}, "r²SCAN+rVV10": {"it_is": "a converged saddle", "zero-point_energy_above_the_free_gas's_eV": 0.02, "gas's_wavenumbers_per_cm": [110, 230], "nearest_contacts_Å": "Ne···O 2.53, Ne···O 2.57, Ne···F 2.64, Ne···O 2.73, Ne···O 2.75, Ne···Si 2.90", "gas's_Bader_charge": -0.02, "from_its_centre_to_the_untouched_film's_nearest_atom_Å": 2.17, "film's_largest_move_Å": "O 0.40", "film's_strain_energy_eV": 0.11, "film's_bonds_changed": "none", "film's_atoms_within_4_Å_of_that_centre": "O 1.18 -1.26 -1.85; O -1.83 1.22 1.34; F 2.48 -0.85 0.33; O -0.44 -0.61 2.63; O -1.06 2.39 -0.87; Si 2.53 -0.66 -1.24; Si -1.92 -0.09 2.26; Si -2.33 1.97 0.03; O 2.68 0.90 -1.61; O -2.72 -1.28 1.49; O -3.25 0.98 -0.89; Si 0.32 -1.51 -3.18; O -1.13 -2.12 -2.80; Si -0.50 3.33 -2.02; Si 0.02 -1.91 3.46; O 0.06 -3.15 2.42; O 2.52 1.40 2.74"}}, "barrier_to_diffusion_eV": {"r²SCAN+rVV10": 0.31, "rev-vdW-DF2": 0.37, "PBE0-D3(BJ)": 0.38, "r²SCAN": 0.33}, "the_step_across_that_top_in_r²SCAN+rVV10": {"gas's_move_Å": 6.2, "film's_largest_move_Å": 0.2, "smallest_ring_found_that_the_gas_passes_through": "Si₉O₉", "larger_ring_found_around_the_gas_at_the_top": "Si₁₁O₁₁", "top_above_the_minima_on_its_two_sides,_at_the_relaxations'_settings_eV": [0.31, 0.25]}}, "cell 3": {"search": "The potential tried 74 windows and relaxed 27 hops among 20 sites, in 13,543 force calls. The path repeats after 11.6 Å. DFT was run at 2 of its 7 tops, and at 0 of rival paths.", "highest_top": {"energy_above_the_free_gas_eV": {"r²SCAN+rVV10": 0.33, "rev-vdW-DF2": 0.44, "PBE0-D3(BJ)": 0.48, "r²SCAN": 0.43}, "r²SCAN+rVV10": {"it_is": "the highest of a few structures that were relaxed across the path, as no saddle converged near the proposed one", "zero-point_energy_above_the_free_gas's_eV": 0.02, "gas's_wavenumbers_per_cm": [170, 210], "nearest_contacts_Å": "Ne···F 2.37, Ne···F 2.38, Ne···O 2.56, Ne···O 2.74, Ne···O 2.74, Ne···Si 3.19", "gas's_Bader_charge": -0.02, "from_its_centre_to_the_untouched_film's_nearest_atom_Å": 1.78, "film's_largest_move_Å": "F 0.67", "film's_strain_energy_eV": 0.23, "film's_bonds_changed": "none", "film's_atoms_within_4_Å_of_that_centre": "F -1.23 0.05 -2.03; F -1.14 -0.37 2.05; O 1.94 1.29 1.07; O 2.54 -0.32 -0.96; O 0.70 -2.17 -1.53; Si 3.13 0.56 0.27; Si -2.48 0.97 -1.79; O -1.59 -2.84 -0.37; Si 1.17 2.29 2.04; Si 2.26 -1.78 -1.61; O -2.05 2.42 -1.22; O 0.14 3.21 1.21; Si -0.82 0.43 3.38; O 0.41 1.44 3.17; Si -0.56 -3.18 -1.57; O -3.55 0.28 -0.81; O -3.41 -1.57 1.01"}}, "barrier_to_diffusion_eV": {"r²SCAN+rVV10": 0.48, "rev-vdW-DF2": 0.55, "PBE0-D3(BJ)": 0.57, "r²SCAN": 0.5}, "the_step_across_that_top_in_r²SCAN+rVV10": {"gas's_move_Å": 4.4, "film's_largest_move_Å": 0.5, "smallest_ring_found_that_the_gas_passes_through": "Si₈O₈", "top_above_the_minima_on_its_two_sides,_at_the_relaxations'_settings_eV": [0.44, 0.16]}}, "cell 4": {"search": "The potential tried 71 windows and relaxed 12 hops among 21 sites, in 3,685 force calls. The path repeats after 11.8 Å. DFT was run at 3 of its 4 tops, and at 0 of rival paths.", "highest_top": {"energy_above_the_free_gas_eV": {"r²SCAN+rVV10": 0.05, "rev-vdW-DF2": 0.15, "PBE0-D3(BJ)": 0.16, "r²SCAN": 0.15}, "r²SCAN+rVV10": {"it_is": "a converged saddle", "zero-point_energy_above_the_free_gas's_eV": 0.02, "gas's_wavenumbers_per_cm": [80, 210], "nearest_contacts_Å": "Ne···O 2.58, Ne···O 2.63, Ne···O 2.65, Ne···O 2.93, Ne···Si 3.01, Ne···Si 3.03", "gas's_Bader_charge": -0.02, "from_its_centre_to_the_untouched_film's_nearest_atom_Å": 2.38, "film's_largest_move_Å": "O 0.20", "film's_strain_energy_eV": 0.06, "film's_bonds_changed": "none", "film's_atoms_within_4_Å_of_that_centre": "O -0.04 -1.08 -2.34; O 0.07 -0.01 2.63; O -0.26 2.26 1.36; O 1.61 -2.35 -0.69; Si -0.80 1.34 2.57; Si 0.33 -2.51 -1.68; O -1.18 1.30 -2.48; Si -1.23 -0.22 -3.02; O -0.92 -3.05 -0.85; O -0.07 3.22 -1.08; O -2.35 1.00 2.31; Si -0.46 3.56 0.44; O -2.62 -0.91 -2.60; Si -0.84 2.87 -2.45; Si 0.87 -0.86 3.73; Si -1.71 -3.58 0.44"}}, "barrier_to_diffusion_eV": {"r²SCAN+rVV10": 0.2, "rev-vdW-DF2": 0.24, "PBE0-D3(BJ)": 0.23, "r²SCAN": 0.2}, "the_step_across_that_top_in_r²SCAN+rVV10": {"gas's_move_Å": 3.7, "film's_largest_move_Å": 0.1, "smallest_ring_found_that_the_gas_passes_through": "Si₈O₈", "top_above_the_minima_on_its_two_sides,_at_the_relaxations'_settings_eV": [0.13, 0.17]}}, "cell 5": {"search": "The potential tried 72 windows and relaxed 24 hops among 29 sites, in 4,557 force calls. The path repeats after 17.0 Å. DFT was run at 8 of its 9 tops, and at 0 of rival paths.", "highest_top": {"energy_above_the_free_gas_eV": {"r²SCAN+rVV10": -0.03, "rev-vdW-DF2": 0.1, "PBE0-D3(BJ)": 0.08, "r²SCAN": 0.06}, "r²SCAN+rVV10": {"it_is": "the highest of a few structures that were relaxed across the path, as no saddle converged near the proposed one", "zero-point_energy_above_the_free_gas's_eV": 0.02, "gas's_wavenumbers_per_cm": [100, 180], "nearest_contacts_Å": "Ne···F 2.61, Ne···O 2.67, Ne···F 2.70, Ne···O 2.76, Ne···O 2.79, Ne···Si 3.04", "gas's_Bader_charge": -0.02, "from_its_centre_to_the_untouched_film's_nearest_atom_Å": 2.44, "film's_largest_move_Å": "F 0.17", "film's_strain_energy_eV": 0.02, "film's_bonds_changed": "none", "film's_atoms_within_4_Å_of_that_centre": "F -1.16 2.17 -0.86; O 1.60 -1.62 1.41; F -1.45 -2.15 -0.75; O -0.93 0.19 -2.59; O 1.00 0.79 2.48; Si -1.89 1.33 -1.98; Si 1.55 -0.70 2.76; O 2.44 -1.89 -1.07; Si 2.87 -1.99 0.48; O -3.19 0.65 -1.34; O 0.30 3.22 1.62; Si 0.32 0.30 -3.60; O 1.38 -0.87 -3.27; F -3.45 0.50 1.24; F 3.16 0.43 -1.91; Si 2.71 -1.02 -2.39; Si 1.20 2.39 2.67; O 0.98 1.75 -3.40"}}, "barrier_to_diffusion_eV": {"r²SCAN+rVV10": 0.12, "rev-vdW-DF2": 0.2, "PBE0-D3(BJ)": 0.16, "r²SCAN": 0.13}, "the_step_across_that_top_in_r²SCAN+rVV10": {"gas's_move_Å": 3.9, "film's_largest_move_Å": 0.2, "smallest_ring_found_that_the_gas_passes_through": "Si₉O₉", "top_above_the_minima_on_its_two_sides,_at_the_relaxations'_settings_eV": [0.06, 0.09]}}}, "run_times": ["r²SCAN+rVV10 relaxation and vibrations of the free gas, in VASP (1 atoms): 50 s on 16 vCPUs (AMD EPYC).", "single points in r²SCAN+rVV10, then rev-vdW-DF2, then r²SCAN, then PBE0-D3(BJ), in VASP, 16 runs (1 to 113 atoms): 209 to 2,183 s each on 16 vCPUs (AMD EPYC, Intel Xeon).", "r²SCAN+rVV10 relaxation of the film alone, in VASP, 8 runs (112 atoms): 262 to 767 s each on 16 vCPUs (AMD EPYC).", "the search for sites and paths with the learned potential PET-MAD-S 1.6, 5 runs (113 atoms): 623 to 2,050 s each on 16 vCPUs (AMD EPYC, Intel Xeon).", "r²SCAN+rVV10 relaxation of the gas at a site, in VASP, 20 runs (113 atoms): 150 to 454 s each on 16 vCPUs (AMD EPYC, Intel Xeon).", "r²SCAN+rVV10 search for the saddle at a top, in VASP, 15 runs (113 atoms): 396 to 1,308 s each on 16 vCPUs (AMD EPYC, Intel Xeon).", "r²SCAN+rVV10 relaxations from both sides of the highest top, in VASP, 5 runs (113 atoms): 978 to 2,095 s each on 16 vCPUs (AMD EPYC, Intel Xeon).", "single points in r²SCAN+rVV10, in VASP, 10 runs (112 atoms): 175 to 358 s each on 16 vCPUs (AMD EPYC, Intel Xeon).", "r²SCAN+rVV10 vibrations of the gas in the held film, in VASP, 10 runs (113 atoms): 309 to 720 s each on 16 vCPUs (AMD EPYC, Intel Xeon)."]}